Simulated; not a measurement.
{"formula": "Na3Ag2HP4O14", "space_group": "P-1", "property": "magnetic ground state among collinear orders", "method": {"name": "r²SCAN", "program": "dft", "known_error": "On insulators without a U in our tests, it told rightly whether a magnet has a net moment or is an antiferromagnet in 124 of 135, missed measured ordered moments by 0.4 μB on average, and gave an order to 9 of 22 that really have none. Its competing phases and elements may have used any of our builds. Put on one zero, their energies agreed within 0.13 meV per atom in nine of ten, but about one magnetic run in fifty ended in another state."}, "notes": ["The moments are spins alone, and a site's is that within a sphere whose radius is about 0.4 of its atom's shortest bond.", "A label such as O3 counts that element's sites, in the structure's order."], "caution": "Some of these results are doubtful; see the notes after them.", "values": {"magnetic_order": "antiferromagnetic", "kind_of_order_is_decided_in_this_method": true, "net_moment_μB_per_formula_unit": 0.0, "site_moments_μB": {"Ag": [0.48, -0.48], "O3": [0.08, -0.08], "O4": [0.06, -0.06], "O6": [0.08, -0.08], "O7": [0.07, -0.07]}, "list_of_orders": [{"order": "spins opposed in all of the Ag–Ag pairs at 5.27 Å, none at 5.32 Å, none at 6.42 Å and all at 7.02 Å", "energy_meV_per_magnetic_atom": -15.5}, {"order": "the ground state's order (spins opposed in none of the Ag–Ag pairs at 5.27 Å, all at 5.32 Å, none at 6.42 Å and all at 7.02 Å)", "energy_meV_per_magnetic_atom": -15.5}, {"order": "spins opposed in none of the Ag–Ag pairs at 5.27 Å, all at 5.32 Å, all at 6.42 Å and all at 7.02 Å", "energy_meV_per_magnetic_atom": -15.4}, {"order": "spins opposed in all of the Ag–Ag pairs at 5.27 Å, none at 5.32 Å, none at 6.42 Å and none at 7.02 Å", "energy_meV_per_magnetic_atom": -15.4}, {"order": "parallel spins", "energy_meV_per_magnetic_atom": 0}]}, "structure": {"cell": {"a": 5.269, "b": 5.324, "c": 12.977, "alpha": 94.72, "beta": 97.23, "gamma": 119.26}, "sites": [["Na", "1a", 0, 0, 0], ["Na", "2i", 0.3413, 0.1805, 0.5315], ["Ag", "2i", 0.2613, 0.052, 0.2676], ["H", "1c", 0, 0.5, 0], ["P", "2i", 0.0567, 0.5639, 0.6427], ["P", "2i", 0.2567, 0.5718, 0.8635], ["O", "2i", 0.021, 0.2284, 0.4044], ["O", "2i", 0.0976, 0.6537, 0.7686], ["O", "2i", 0.1201, 0.2411, 0.846], ["O", "2i", 0.1922, 0.7572, 0.3858], ["O", "2i", 0.1885, 0.6828, 0.9623], ["O", "2i", 0.3553, 0.6016, 0.6235], ["O", "2i", 0.4135, 0.2721, 0.1375]], "relaxed_in": "r²SCAN", "starting_structure": "a calculated one from the Open Quantum Materials Database"}, "ground_state": {"method": "r²SCAN", "program": "dft", "energy_above_hull_meV_per_atom": 12}, "notes_on_the_results": {"notes": ["By their coarse meshes of k-points, the list's energies can be several meV off.", "Spins are parallel out to 5.27 Å, and opposed in all of the Ag–Ag pairs at 5.32 Å and in all at 5.36 Å. The spins form (0 1 −1) layers 2.0 to 2.6 Å apart, two up and two down.", "This is the lowest state found from 17 collinear starts. The list's distances and energies, per Ag, are from rougher runs with fewer k-points, on the structure relaxed from parallel spins. With the two compared states relaxed and with the full k-points, this state lies 17.6 meV per Ag below parallel spins. The list leaves out further states, from −15.4 up.", "Without a U, the gap in r²SCAN of a compound with moments on an open d shell can be several times too narrow."]}}